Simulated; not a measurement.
{"material": "amorphous Ti₀.₈Al₀.₂O₁.₉ on 3C-SiC", "family": "amorphous insulators on silicon, germanium and other cubic channels", "design": {"channel": "3C-SiC", "host": "Ti", "guest": "Al", "share": 0.2, "nitrogen": 0}, "what": "one periodic stack of amorphous Ti₀.₈Al₀.₂O₁.₉ and 3C-SiC(001), with two interfaces", "formula": "Al6Ti24C60O77Si70", "method": "A stack is periodic, with two abrupt interfaces on 3C-SiC(001), and has no native oxide, interlayer, hydrogen or fixed charge. Both of the channel's faces end in Si. The insulator has just enough extra anions to take the electrons of the faces' cut bonds. The insulator was melted and quenched between the faces by the learned potential PET-MAD, with every mass set to 25 u, under restraints that keep the channel whole, its back bonds free of anions, the anions apart and the film unpolarised. Then r²SCAN relaxed it for up to about eight steps at one k-point, with the channel's inner planes held, and lined up the two sides by the potentials at their atoms. The insulator's edges are medians over 6 cells of the glass alone, which PET-MAD quenched and r²SCAN relaxed. They are from PBE0 with 1/ε∞ of exact exchange, in one snapshot of PET-MAD's zero-point and 300 K vibrations. The channel's edges are HSE06's at r²SCAN's lattice, with the valence edge raised as spin–orbit coupling raises r²SCAN's. The code is our DFT code, but for the channel's lattice and spin–orbit shift and the glass's ε∞, which are VASP's.", "check_against_measurements": {"summary": "This method failed its check, against internal photoemission from one group on 12 channels and photoemission from seven groups on silicon. Between channels, a change in the insulator's conduction edge over the channel's valence edge was 0.68 eV off (root mean square), where 0.5 was allowed and predicting no change gives 0.70. A change of insulator was 0.69 eV off for electrons, against 0.64, and 0.87 for holes, against 0.92. Without silica, both were about twice as far off as predicting no change. Against internal photoemission, the conduction edges of insulators other than silica lay 0.5 eV too low on silicon, on average, and 0.5 eV too high on germanium. Barriers for holes were 0.7 eV too high on average, and Al₂O₃'s and HfO₂'s on silicon 0.9 to 2.3 eV too high. Nine of the alloy channels weren't compared, SiGe among them. The channel's gap, which the barrier for electrons subtracts, is unchecked, as are the density, the permittivity and the bonds.", "properties": {}}, "caveats": ["The potential feels no long-range field, and it sets where the ions near the interface end up, and so the interface's dipole. Melting eight pairs again in r²SCAN moved their mean barriers by up to 0.7 eV, and the standard errors leave that out.", "A stack has a gap if r²SCAN gives it over 0.3 eV at its one k-point. The others are averaged in, and the mean is unsound if they are the majority.", "By our own rule, a cell is partly crystallised if its cations' strongest Bragg peak is over half a perfect crystal's. Glassy ones have 0.15 to 0.4 of it, and some lie between.", "The hybrid's gaps of these glasses can miss those of real films by about 2 eV either way. Silica's is 9.9 eV against a measured 8.9 (Afanas'ev and Stesmans, 2000)."], "this_stack": {"electron_barrier_ev": 0.72, "hole_barrier_ev": 1.781, "r2scan_gap_at_one_k_point_ev": 1.783}, "mean_of_all_stacks": {"electron_barrier_ev": 0.821, "hole_barrier_ev": 1.677, "percent_with_a_gap": 100.0}, "partly_crystallised": false, "strongest_bragg_peak_of_the_cations": 0.245, "mean_atom_of_the_channel_faces": {"bonds_to_insulator_anions": 2.1, "bonds_to_insulator_cations": 0.0, "bonds_along_the_face": 0.0, "share_with_under_four_bonds": 0.0}, "largest_force_left_ev_angstrom": 0.095, "quench_ps": 14.1, "structure_from_learned_potential": {"lattice_angstrom": [[8.708, 4.354, 0.0], [-4.354, 8.708, 0.0], [0.0, 0.0, 31.241]], "sites_fractional": [["Si", 0.9927, 0.0002, 0.4149], ["Si", 0.2757, 0.0936, 0.4127], ["Si", 0.2002, 0.3981, 0.4136], ["Si", 0.5145, 0.5056, 0.4307], ["Si", 0.3901, 0.8173, 0.428], ["Si", 0.7041, 0.9032, 0.4161], ["Si", 0.5705, 0.1855, 0.4176], ["Si", 0.9218, 0.3096, 0.4153], ["Si", 0.8114, 0.603, 0.4137], ["Si", 0.0953, 0.6964, 0.4157], ["C", 0.2445, 0.2486, 0.3799], ["C", 0.3435, 0.9446, 0.3832], ["C", 0.4504, 0.6537, 0.3918], ["C", 0.5503, 0.352, 0.3889], ["C", 0.646, 0.0507, 0.3823], ["C", 0.7527, 0.7538, 0.382], ["C", 0.8568, 0.4508, 0.3808], ["C", 0.9479, 0.152, 0.3817], ["C", 0.0472, 0.8491, 0.3822], ["C", 0.1517, 0.5503, 0.3815], ["Si", 0.0968, 0.1993, 0.3463], ["Si", 0.1979, 0.8967, 0.3478], ["Si", 0.3063, 0.6029, 0.3508], ["Si", 0.401, 0.3016, 0.349], ["Si", 0.4955, 0.9969, 0.3482], ["Si", 0.5967, 0.7, 0.3511], ["Si", 0.6998, 0.3992, 0.35], ["Si", 0.7967, 0.1022, 0.348], ["Si", 0.8994, 0.8007, 0.3472], ["Si", 0.0031, 0.5009, 0.3466], ["C", 0.15, 0.05, 0.3136], ["C", 0.45, 0.15, 0.3136], ["C", 0.35, 0.45, 0.3136], ["C", 0.65, 0.55, 0.3136], ["C", 0.55, 0.85, 0.3136], ["C", 0.85, 0.95, 0.3136], ["C", 0.75, 0.25, 0.3136], ["C", 0.05, 0.35, 0.3136], ["C", 0.95, 0.65, 0.3136], ["C", 0.25, 0.75, 0.3136], ["Si", 0.0, 0.0, 0.2787], ["Si", 0.3, 0.1, 0.2787], ["Si", 0.2, 0.4, 0.2787], ["Si", 0.5, 0.5, 0.2787], ["Si", 0.4, 0.8, 0.2787], ["Si", 0.7, 0.9, 0.2787], ["Si", 0.6, 0.2, 0.2787], ["Si", 0.9, 0.3, 0.2787], ["Si", 0.8, 0.6, 0.2787], ["Si", 0.1, 0.7, 0.2787], ["C", 0.25, 0.25, 0.2439], ["C", 0.35, 0.95, 0.2439], ["C", 0.45, 0.65, 0.2439], ["C", 0.55, 0.35, 0.2439], ["C", 0.65, 0.05, 0.2439], ["C", 0.75, 0.75, 0.2439], ["C", 0.85, 0.45, 0.2439], ["C", 0.95, 0.15, 0.2439], ["C", 0.05, 0.85, 0.2439], ["C", 0.15, 0.55, 0.2439], ["Si", 0.1, 0.2, 0.2091], ["Si", 0.2, 0.9, 0.2091], ["Si", 0.3, 0.6, 0.2091], ["Si", 0.4, 0.3, 0.2091], ["Si", 0.5, 1.0, 0.2091], ["Si", 0.6, 0.7, 0.2091], ["Si", 0.7, 0.4, 0.2091], ["Si", 0.8, 0.1, 0.2091], ["Si", 0.9, 0.8, 0.2091], ["Si", 1.0, 0.5, 0.2091], ["C", 0.15, 0.05, 0.1742], ["C", 0.45, 0.15, 0.1742], ["C", 0.35, 0.45, 0.1742], ["C", 0.65, 0.55, 0.1742], ["C", 0.55, 0.85, 0.1742], ["C", 0.85, 0.95, 0.1742], ["C", 0.75, 0.25, 0.1742], ["C", 0.05, 0.35, 0.1742], ["C", 0.95, 0.65, 0.1742], ["C", 0.25, 0.75, 0.1742], ["Si", 0.0, 0.0, 0.1394], ["Si", 0.3, 0.1, 0.1394], ["Si", 0.2, 0.4, 0.1394], ["Si", 0.5, 0.5, 0.1394], ["Si", 0.4, 0.8, 0.1394], ["Si", 0.7, 0.9, 0.1394], ["Si", 0.6, 0.2, 0.1394], ["Si", 0.9, 0.3, 0.1394], ["Si", 0.8, 0.6, 0.1394], ["Si", 0.1, 0.7, 0.1394], ["C", 0.25, 0.25, 0.1045], ["C", 0.35, 0.95, 0.1045], ["C", 0.45, 0.65, 0.1045], ["C", 0.55, 0.35, 0.1045], ["C", 0.65, 0.05, 0.1045], ["C", 0.75, 0.75, 0.1045], ["C", 0.85, 0.45, 0.1045], ["C", 0.95, 0.15, 0.1045], ["C", 0.05, 0.85, 0.1045], ["C", 0.15, 0.55, 0.1045], ["Si", 0.0986, 0.2055, 0.071], ["Si", 0.1974, 0.9022, 0.0702], ["Si", 0.2989, 0.6009, 0.0657], ["Si", 0.4007, 0.3015, 0.0691], ["Si", 0.5009, 0.9957, 0.0711], ["Si", 0.5969, 0.6954, 0.0684], ["Si", 0.7001, 0.3984, 0.0699], ["Si", 0.7998, 0.1005, 0.0711], ["Si", 0.8998, 0.8018, 0.0698], ["Si", 0.0027, 0.5045, 0.0683], ["C", 0.1467, 0.0568, 0.038], ["C", 0.4536, 0.1455, 0.0383], ["C", 0.3505, 0.4498, 0.0274], ["C", 0.6485, 0.5437, 0.0331], ["C", 0.546, 0.846, 0.0337], ["C", 0.8472, 0.9531, 0.0363], ["C", 0.752, 0.2477, 0.036], ["C", 0.0516, 0.353, 0.0342], ["C", 0.9515, 0.6565, 0.0324], ["C", 0.2432, 0.7567, 0.0314], ["Si", 0.9931, 0.0231, 0.0038], ["Si", 0.3009, 0.1017, 0.0062], ["Si", 0.1976, 0.3736, 0.9942], ["Si", 0.52, 0.4642, 0.9936], ["Si", 0.3883, 0.8255, 0.9983], ["Si", 0.7013, 0.8941, 0.0017], ["Si", 0.6058, 0.1786, 0.0037], ["Si", 0.8976, 0.3073, 0.0014], ["Si", 0.799, 0.6004, 0.0003], ["Si", 0.0844, 0.7397, 0.995], ["O", 0.6848, 0.0353, 0.5273], ["Ti", 0.4745, 0.8226, 0.6381], ["Ti", 0.5255, 0.9333, 0.7416], ["O", 0.1347, 0.7216, 0.591], ["Ti", 0.8191, 0.2156, 0.6508], ["O", 0.3507, 0.9143, 0.4752], ["O", 0.1089, 0.2109, 0.5881], ["O", 0.3173, 0.9256, 0.6294], ["O", 0.8913, 0.397, 0.6629], ["Ti", 0.5221, 0.3412, 0.6188], ["O", 0.2281, 0.1522, 0.6664], ["O", 0.9754, 0.9674, 0.7632], ["O", 0.6783, 0.5582, 0.44], ["O", 0.1484, 0.3705, 0.7033], ["O", 0.3871, 0.8767, 0.7815], ["Ti", 0.33, 0.6162, 0.585], ["O", 0.3309, 0.427, 0.445], ["Ti", 0.6635, 0.868, 0.5598], ["O", 0.0642, 0.3528, 0.4397], ["O", 0.3374, 0.5727, 0.7207], ["O", 0.8523, 0.6893, 0.6209], ["Ti", 0.9721, 0.7115, 0.5653], ["O", 0.8492, 0.9547, 0.4405], ["Ti", 0.1601, 0.8025, 0.657], ["O", 0.6751, 0.4654, 0.6016], ["O", 0.3942, 0.3412, 0.7483], ["O", 0.7496, 0.749, 0.9764], ["O", 0.6814, 0.0263, 0.7598], ["O", 0.5661, 0.8672, 0.4449], ["Al", 0.0251, 0.6051, 0.8035], ["O", 0.016, 0.9098, 0.6423], ["Ti", 0.8491, 0.0765, 0.7425], ["O", 0.4454, 0.4531, 0.5633], ["O", 0.6274, 0.7481, 0.7738], ["O", 0.1687, 0.98, 0.5544], ["O", 0.399, 0.7469, 0.9536], ["Al", 0.2917, 0.4829, 0.7686], ["O", 0.5065, 0.6958, 0.5927], ["O", 0.8048, 0.7784, 0.7007], ["O", 0.5247, 0.823, 0.6931], ["O", 0.0961, 0.6743, 0.948], ["Ti", 0.4786, 0.7294, 0.809], ["Ti", 0.16, 0.9073, 0.7649], ["O", 0.5077, 0.498, 0.487], ["Ti", 0.1182, 0.5488, 0.9062], ["O", 0.9461, 0.1627, 0.9767], ["Ti", 0.3604, 0.3785, 0.5087], ["Ti", 0.2606, 0.1082, 0.6129], ["O", 0.2073, 0.1029, 0.7629], ["O", 0.4852, 0.9148, 0.5452], ["O", 0.2617, 0.2294, 0.9765], ["O", 0.7174, 0.6883, 0.5377], ["Ti", 0.2157, 0.835, 0.5162], ["O", 0.0135, 0.5648, 0.8583], ["Ti", 0.4921, 0.0395, 0.5], ["Al", 0.4878, 0.4643, 0.7143], ["O", 0.9474, 0.1404, 0.5155], ["Ti", 0.9886, 0.0604, 0.5642], ["O", 0.5251, 0.7392, 0.8656], ["Ti", 0.627, 0.522, 0.5421], ["Al", 0.8418, 0.5099, 0.6207], ["O", 0.135, 0.0509, 0.4401], ["Ti", 0.2292, 0.5152, 0.6716], ["O", 0.2194, 0.4669, 0.6114], ["O", 0.7166, 0.365, 0.5278], ["O", 0.3148, 0.6875, 0.5317], ["O", 0.836, 0.0563, 0.6831], ["O", 0.2298, 0.739, 0.4444], ["O", 0.5405, 0.5332, 0.9468], ["O", 0.43, 0.4176, 0.6622], ["O", 0.8932, 0.5783, 0.7617], ["O", 0.2941, 0.5658, 0.8899], ["O", 0.6503, 0.5211, 0.7175], ["Ti", 0.9824, 0.4224, 0.7288], ["O", 0.4151, 0.1976, 0.6009], ["O", 0.4153, 0.1411, 0.4371], ["O", 0.6557, 0.8988, 0.62], ["O", 0.1185, 0.7571, 0.796], ["O", 0.902, 0.2672, 0.7433], ["O", 0.5583, 0.309, 0.9757], ["O", 0.3452, 0.9729, 0.9775], ["O", 0.6387, 0.2414, 0.6512], ["Ti", 0.7716, 0.2048, 0.5041], ["O", 0.3259, 0.6803, 0.6451], ["O", 0.0449, 0.7604, 0.5127], ["O", 0.6529, 0.0383, 0.9769], ["O", 0.0862, 0.6296, 0.6768], ["O", 0.3955, 0.5694, 0.8046], ["O", 0.6255, 0.1528, 0.466], ["O", 0.1922, 0.4097, 0.5262], ["O", 0.8179, 0.286, 0.4532], ["O", 0.039, 0.8916, 0.9761], ["O", 0.4021, 0.1977, 0.516], ["Al", 0.7411, 0.6565, 0.739], ["O", 0.9578, 0.4996, 0.5757], ["O", 0.1305, 0.4179, 0.9489], ["Ti", 0.8323, 0.8557, 0.6513], ["Ti", 0.2947, 0.1891, 0.7222], ["O", 0.9523, 0.6469, 0.4396], ["O", 0.1943, 0.8611, 0.7108], ["O", 0.1152, 0.4674, 0.7773], ["O", 0.4435, 0.078, 0.7175], ["Al", 0.1039, 0.3883, 0.5747], ["Ti", 0.4489, 0.6434, 0.9097], ["O", 0.8477, 0.4526, 0.9763], ["O", 0.8547, 0.1595, 0.5986], ["O", 0.8798, 0.8927, 0.5677]]}, "structure_after_r2scan": {"lattice_angstrom": [[8.708, 4.354, 0.0], [-4.354, 8.708, 0.0], [0.0, 0.0, 31.241]], "sites_fractional": [["Si", 0.9993, 0.0011, 0.4143], ["Si", 0.2804, 0.0973, 0.4133], ["Si", 0.2051, 0.4011, 0.4142], ["Si", 0.5136, 0.4905, 0.431], ["Si", 0.3949, 0.8096, 0.4265], ["Si", 0.7122, 0.9038, 0.4154], ["Si", 0.5742, 0.1796, 0.4201], ["Si", 0.9258, 0.3084, 0.4164], ["Si", 0.8058, 0.6025, 0.4145], ["Si", 0.0895, 0.6944, 0.4148], ["C", 0.2467, 0.2501, 0.3802], ["C", 0.3477, 0.9459, 0.3845], ["C", 0.4507, 0.6503, 0.3918], ["C", 0.554, 0.3457, 0.3894], ["C", 0.6481, 0.0498, 0.3826], ["C", 0.7538, 0.753, 0.3819], ["C", 0.8554, 0.4494, 0.3824], ["C", 0.9511, 0.1528, 0.3818], ["C", 0.0489, 0.849, 0.3819], ["C", 0.1511, 0.5501, 0.3815], ["Si", 0.0989, 0.2006, 0.3464], ["Si", 0.2004, 0.8975, 0.3481], ["Si", 0.3053, 0.6027, 0.3506], ["Si", 0.4028, 0.3003, 0.3493], ["Si", 0.498, 0.9974, 0.3483], ["Si", 0.5972, 0.6996, 0.3511], ["Si", 0.7005, 0.3975, 0.3504], ["Si", 0.7986, 0.1029, 0.3481], ["Si", 0.9002, 0.8006, 0.347], ["Si", 0.0017, 0.4998, 0.3471], ["C", 0.15, 0.05, 0.3136], ["C", 0.45, 0.15, 0.3136], ["C", 0.35, 0.45, 0.3136], ["C", 0.65, 0.55, 0.3136], ["C", 0.55, 0.85, 0.3136], ["C", 0.85, 0.95, 0.3136], ["C", 0.75, 0.25, 0.3136], ["C", 0.05, 0.35, 0.3136], ["C", 0.95, 0.65, 0.3136], ["C", 0.25, 0.75, 0.3136], ["Si", 0.0, 0.0, 0.2787], ["Si", 0.3, 0.1, 0.2787], ["Si", 0.2, 0.4, 0.2787], ["Si", 0.5, 0.5, 0.2787], ["Si", 0.4, 0.8, 0.2787], ["Si", 0.7, 0.9, 0.2787], ["Si", 0.6, 0.2, 0.2787], ["Si", 0.9, 0.3, 0.2787], ["Si", 0.8, 0.6, 0.2787], ["Si", 0.1, 0.7, 0.2787], ["C", 0.25, 0.25, 0.2439], ["C", 0.35, 0.95, 0.2439], ["C", 0.45, 0.65, 0.2439], ["C", 0.55, 0.35, 0.2439], ["C", 0.65, 0.05, 0.2439], ["C", 0.75, 0.75, 0.2439], ["C", 0.85, 0.45, 0.2439], ["C", 0.95, 0.15, 0.2439], ["C", 0.05, 0.85, 0.2439], ["C", 0.15, 0.55, 0.2439], ["Si", 0.1, 0.2, 0.2091], ["Si", 0.2, 0.9, 0.2091], ["Si", 0.3, 0.6, 0.2091], ["Si", 0.4, 0.3, 0.2091], ["Si", 0.5, 1.0, 0.2091], ["Si", 0.6, 0.7, 0.2091], ["Si", 0.7, 0.4, 0.2091], ["Si", 0.8, 0.1, 0.2091], ["Si", 0.9, 0.8, 0.2091], ["Si", 1.0, 0.5, 0.2091], ["C", 0.15, 0.05, 0.1742], ["C", 0.45, 0.15, 0.1742], ["C", 0.35, 0.45, 0.1742], ["C", 0.65, 0.55, 0.1742], ["C", 0.55, 0.85, 0.1742], ["C", 0.85, 0.95, 0.1742], ["C", 0.75, 0.25, 0.1742], ["C", 0.05, 0.35, 0.1742], ["C", 0.95, 0.65, 0.1742], ["C", 0.25, 0.75, 0.1742], ["Si", 0.0, 0.0, 0.1394], ["Si", 0.3, 0.1, 0.1394], ["Si", 0.2, 0.4, 0.1394], ["Si", 0.5, 0.5, 0.1394], ["Si", 0.4, 0.8, 0.1394], ["Si", 0.7, 0.9, 0.1394], ["Si", 0.6, 0.2, 0.1394], ["Si", 0.9, 0.3, 0.1394], ["Si", 0.8, 0.6, 0.1394], ["Si", 0.1, 0.7, 0.1394], ["C", 0.25, 0.25, 0.1045], ["C", 0.35, 0.95, 0.1045], ["C", 0.45, 0.65, 0.1045], ["C", 0.55, 0.35, 0.1045], ["C", 0.65, 0.05, 0.1045], ["C", 0.75, 0.75, 0.1045], ["C", 0.85, 0.45, 0.1045], ["C", 0.95, 0.15, 0.1045], ["C", 0.05, 0.85, 0.1045], ["C", 0.15, 0.55, 0.1045], ["Si", 0.0989, 0.2053, 0.0709], ["Si", 0.1979, 0.9004, 0.0694], ["Si", 0.2995, 0.5998, 0.0659], ["Si", 0.4011, 0.2997, 0.0696], ["Si", 0.501, 0.9959, 0.0713], ["Si", 0.5969, 0.6957, 0.0685], ["Si", 0.6997, 0.3984, 0.0697], ["Si", 0.8001, 0.1, 0.0711], ["Si", 0.8998, 0.8017, 0.0698], ["Si", 0.0028, 0.5044, 0.0683], ["C", 0.1462, 0.0562, 0.0383], ["C", 0.4532, 0.1447, 0.0385], ["C", 0.3514, 0.4465, 0.0296], ["C", 0.6467, 0.5439, 0.0325], ["C", 0.5471, 0.8475, 0.0347], ["C", 0.8477, 0.9528, 0.0363], ["C", 0.7523, 0.2471, 0.0364], ["C", 0.0526, 0.3539, 0.0337], ["C", 0.9508, 0.6561, 0.033], ["C", 0.2457, 0.7523, 0.0291], ["Si", 0.9937, 0.0223, 0.004], ["Si", 0.2996, 0.1012, 0.0068], ["Si", 0.2038, 0.3753, 0.9957], ["Si", 0.5135, 0.4605, 0.9952], ["Si", 0.395, 0.8279, 0.9979], ["Si", 0.7014, 0.8936, 0.0021], ["Si", 0.6063, 0.1776, 0.0043], ["Si", 0.8976, 0.3061, 0.002], ["Si", 0.7994, 0.5998, 0.0007], ["Si", 0.0799, 0.7372, 0.9944], ["O", 0.719, 0.9822, 0.5232], ["Ti", 0.5064, 0.7498, 0.6348], ["Ti", 0.5625, 0.8537, 0.7407], ["O", 0.1633, 0.6494, 0.5931], ["Ti", 0.862, 0.1486, 0.6611], ["O", 0.37, 0.8762, 0.4771], ["O", 0.1579, 0.1405, 0.587], ["O", 0.3484, 0.8537, 0.6257], ["O", 0.9275, 0.3415, 0.6663], ["Ti", 0.5644, 0.274, 0.6204], ["O", 0.2683, 0.0794, 0.6673], ["O", 0.0146, 0.8887, 0.7613], ["O", 0.6705, 0.5626, 0.441], ["O", 0.1829, 0.2992, 0.703], ["O", 0.4215, 0.8012, 0.7797], ["Ti", 0.3534, 0.5464, 0.5827], ["O", 0.3387, 0.433, 0.445], ["Ti", 0.7082, 0.8135, 0.557], ["O", 0.069, 0.3551, 0.4403], ["O", 0.3732, 0.499, 0.7222], ["O", 0.8824, 0.6205, 0.621], ["Ti", 0.0004, 0.6405, 0.5664], ["O", 0.8563, 0.9569, 0.4405], ["Ti", 0.1911, 0.7299, 0.6556], ["O", 0.7024, 0.4077, 0.6046], ["O", 0.4257, 0.2677, 0.7502], ["O", 0.7494, 0.748, 0.977], ["O", 0.7162, 0.9387, 0.7641], ["O", 0.5797, 0.8651, 0.4458], ["Al", 0.0559, 0.531, 0.8017], ["O", 0.0411, 0.8334, 0.6454], ["Ti", 0.8797, 0.9916, 0.7436], ["O", 0.4707, 0.382, 0.563], ["O", 0.6539, 0.6639, 0.7725], ["O", 0.1827, 0.9066, 0.5489], ["O", 0.4434, 0.7714, 0.9519], ["Al", 0.3222, 0.4099, 0.7701], ["O", 0.5318, 0.616, 0.5901], ["O", 0.8328, 0.6965, 0.7017], ["O", 0.5574, 0.7523, 0.6899], ["O", 0.066, 0.6708, 0.9469], ["Ti", 0.5072, 0.6535, 0.8088], ["Ti", 0.2015, 0.83, 0.7627], ["O", 0.5343, 0.4341, 0.4871], ["Ti", 0.1231, 0.5532, 0.906], ["O", 0.9461, 0.1622, 0.9773], ["Ti", 0.3915, 0.309, 0.507], ["Ti", 0.3054, 0.0421, 0.614], ["O", 0.2462, 0.027, 0.7636], ["O", 0.5264, 0.853, 0.5457], ["O", 0.2593, 0.2288, 0.9776], ["O", 0.7465, 0.6282, 0.5387], ["Ti", 0.2314, 0.7686, 0.5111], ["O", 0.0291, 0.5173, 0.8569], ["Ti", 0.5242, 0.9818, 0.502], ["Al", 0.5194, 0.3859, 0.7154], ["O", 0.9665, 0.1022, 0.5214], ["Ti", 0.0197, 0.002, 0.5652], ["O", 0.5598, 0.6905, 0.8631], ["Ti", 0.6447, 0.467, 0.544], ["Al", 0.8727, 0.4412, 0.6216], ["O", 0.1411, 0.0489, 0.4402], ["Ti", 0.2673, 0.4458, 0.6717], ["O", 0.2499, 0.3966, 0.6119], ["O", 0.7325, 0.3023, 0.5341], ["O", 0.3402, 0.6339, 0.5309], ["O", 0.8487, 0.9698, 0.686], ["O", 0.2217, 0.7341, 0.445], ["O", 0.5029, 0.5202, 0.9468], ["O", 0.4615, 0.3411, 0.6634], ["O", 0.9254, 0.4979, 0.7605], ["O", 0.2861, 0.6193, 0.8881], ["O", 0.6836, 0.435, 0.7189], ["Ti", 0.016, 0.3475, 0.7257], ["O", 0.4666, 0.1217, 0.6044], ["O", 0.4132, 0.1521, 0.4407], ["O", 0.6879, 0.8242, 0.6177], ["O", 0.159, 0.6744, 0.7905], ["O", 0.9313, 0.1814, 0.7324], ["O", 0.5611, 0.3091, 0.9768], ["O", 0.3398, 0.9724, 0.9781], ["O", 0.6847, 0.1831, 0.6545], ["Ti", 0.7934, 0.1625, 0.5022], ["O", 0.36, 0.6079, 0.6443], ["O", 0.0673, 0.6718, 0.5142], ["O", 0.6529, 0.0377, 0.9774], ["O", 0.1236, 0.5595, 0.6782], ["O", 0.4206, 0.4935, 0.8085], ["O", 0.6332, 0.1314, 0.4673], ["O", 0.2268, 0.3502, 0.5266], ["O", 0.8318, 0.272, 0.4564], ["O", 0.0409, 0.8917, 0.9764], ["O", 0.4259, 0.131, 0.5219], ["Al", 0.7712, 0.5731, 0.739], ["O", 0.9893, 0.4257, 0.5774], ["O", 0.1635, 0.433, 0.9487], ["Ti", 0.8577, 0.782, 0.6533], ["Ti", 0.3346, 0.1133, 0.7236], ["O", 0.9471, 0.6498, 0.4393], ["O", 0.2396, 0.7935, 0.7084], ["O", 0.1455, 0.3888, 0.7778], ["O", 0.4864, 0.0068, 0.7193], ["Al", 0.1373, 0.3178, 0.5745], ["Ti", 0.4542, 0.6503, 0.9097], ["O", 0.8489, 0.4515, 0.9769], ["O", 0.9125, 0.0914, 0.6105], ["O", 0.9135, 0.8325, 0.5668]]}, "definitions": "The barrier for holes is the channel's valence edge less the insulator's, and that for electrons is the insulator's conduction edge less the channel's. By our own rule, the glass's valence edge passes over one filled level for every 20 anions, which in oxides usually puts it 0.2 to 0.7 eV under the highest, and with nitrogen can put it further. Its conduction edge passes over up to as many empty levels that are spread over fewer than ten atoms.", "run_times": ["r²SCAN and HSE06 on the channel's crystal in our DFT code (8 atoms): 9 s on 16 vCPUs (AMD EPYC).", "melt, quench and vibrations of the glass with PET-MAD, 6 runs (116 atoms): 2,775 to 2,867 s each on 4 vCPUs (AMD EPYC).", "r²SCAN relaxation of the glass in our DFT code, 6 runs (116 atoms): 217 to 786 s each on 16 vCPUs (AMD EPYC, Intel Xeon).", "levels of the glass in our DFT code, once with HSE06 and twice with dielectric-dependent PBE0, 6 runs (116 atoms): 371 to 501 s each on 16 vCPUs (AMD EPYC, Intel Xeon).", "melt and quench of the insulator on the channel with PET-MAD, 10 runs (237 atoms): 844 to 1,895 s each on 16 vCPUs (AMD EPYC, Intel Xeon).", "r²SCAN relaxation of the stack in our DFT code, 10 runs (237 atoms): 111 to 315 s each on 16 vCPUs (AMD EPYC, Intel Xeon)."]}